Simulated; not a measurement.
{"formula": "K4SrU3O12", "space_group": "Im-3m", "property": "elastic stiffness", "method": {"name": "r²SCAN, from the stresses under strains of about 1% with the atoms relaxed, at 0 K", "program": "dft", "known_error": "In our tests of r²SCAN on semiconductors and insulators without moments, the bulk modulus was typically 6% from the measured one (167 crystals), and the shear modulus 4%, mostly too high (57)."}, "notes": ["The constants are the independent ones, in Voigt's notation.", "The first three moduli are a polycrystal's, as Hill's means of Reuss's and Voigt's bounds, and they give the sound speeds and the Debye temperature. The hydrostatic bulk modulus is a single crystal's, in the limit of zero pressure. The minimum conductivity is Cahill's estimate of what vibrations alone would carry in the same solid fully disordered, at high temperature, and isn't the crystal's.", "An elastically stable crystal can still have unstable vibrations.", "The values leave out spin–orbit coupling.", "The remaining notes are on the crystal's structure and ground state.", "Where empty 5f levels set the gap, that in r²SCAN can be far narrower than a hybrid functional's, and we haven't tested it against measurement.", "With spin–orbit coupling a gap in r²SCAN is usually too narrow, so it needn't be nearer the real one than the gap without."], "structure": {"cell": {"a": 8.702}, "sites": [["K", "8c", 0.25, 0.25, 0.25], ["Sr", "2a", 0, 0, 0], ["U", "6b", 0, 0.5, 0.5], ["O", "12d", 0.25, 0, 0.5], ["O", "12e", 0.2785, 0, 0]], "relaxed_in": "r²SCAN", "starting_structure": "a measured one from the Crystallography Open Database"}, "values": {"bulk_modulus_GPa": 104, "shear_modulus_GPa": 48.6, "young_modulus_GPa": 126, "poisson_ratio": 0.3, "elastically_stable": true, "elastic_constants_GPa": {"C11": 222, "C12": 45.0, "C44": 31.8}, "density_g_per_cm3": 5.8, "hydrostatic_bulk_modulus_GPa": 104, "bulk_modulus_bounds_GPa": [104, 104], "shear_modulus_bounds_GPa": [42.7, 54.4], "universal_anisotropy_index": 1.4, "bulk_over_shear_modulus": 2.14, "young_moduli_along_x_y_z_GPa": [206, 206, 206], "linear_compressibilities_along_x_y_z_per_TPa": [3.21, 3.21, 3.21], "longitudinal_sound_speed_km_per_s": 5.39, "transverse_sound_speed_km_per_s": 2.89, "mean_sound_speed_km_per_s": 3.23, "debye_temperature_K": 378, "minimum_lattice_thermal_conductivity_W_per_m_K": 0.96}, "ground_state": {"method": "r²SCAN", "program": "dft", "energy_above_hull_meV_per_atom": 0, "magnetic_order": "none"}, "run_times": {"this_property": ["r²SCAN relaxation in a fixed cell for the elastic constants, 2 runs (20 atoms, 4×4×4 k-mesh): 30 s (5 steps) and 36 s (4 steps) on 16 vCPUs (AMD EPYC).", "r²SCAN relaxation in a fixed cell for the elastic constants (20 atoms, 4×4×4 k-mesh, 2 steps): 29 s on 4 vCPUs (AMD EPYC).", "Together these used 20 vCPU-minutes."]}}